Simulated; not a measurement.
{"formula": "NiGa2O4", "space_group": "Imma", "property": "surface energy and band edges", "of": {"face": "(0 1 1)", "termination": "half a plane of Ga, with O at 1.02 Å beneath it as cut"}, "method": {"name": "r²SCAN+U (U = 2.4 eV on Ni) on a slab", "program": "dft"}, "notes": ["The cut leaves half of one plane on each side, and a face that ends in a whole plane can have very different values.", "The cut breaks 30.2 Ga–O (1.98 to 2.01 Å) bonds per nm², for the two new faces together.", "In the slab, the orbitals that have a U started from the crystal's own filling. The free atoms were slightly shaken. The outer ions' other fillings weren't searched, and one may lie lower.", "The slab is bare and stoichiometric. A learned potential (PET-OMat) chose its cut and starting positions, from which r²SCAN+U relaxed it.", "The remaining notes are on the crystal's structure and ground state.", "In our tests on oxides of divalent Mn or Ni, the gap in r²SCAN with a U was mostly too narrow, by up to 1.8 eV.", "r²SCAN+U can choose the wrong magnetic order, or give one to a crystal that really has none.", "With a U, an order of the d orbitals can distort a crystal far more than it really does."], "caution": "Some of these results are doubtful; see the notes after them.", "structure": {"cell": {"a": 5.865, "b": 6.04, "c": 8.178}, "sites": [["Ni", "4e", 0, 0.25, 0.6334], ["Ga", "4a", 0, 0, 0], ["Ga", "4c", 0.25, 0.25, 0.25], ["O", "8h", 0, 0.0306, 0.2413], ["O", "8i", 0.2259, 0.25, 0.0069]], "relaxed_in": "r²SCAN+U (U = 2.4 eV on Ni)", "starting_structure": "a calculated one from the Materials Project", "slab": {"atoms": 84, "thickness_A": 14.6, "surface_cell": {"a": 5.86, "b": 10.17, "gamma": 90.0}}}, "values": {"surface_energy_J_per_m2": null, "ionisation_energy_eV": null, "electron_affinity_eV": null}, "ground_state": {"method": "r²SCAN+U", "program": "dft", "energy_above_hull_meV_per_atom": 97, "magnetic_order": "antiferromagnetic"}, "notes_on_the_results": {"notes": ["The slab, or the cell that it's set against, may not have kept the crystal's state of spins and orbitals. So its figures are unreliable, and none is given as a value.", "The remaining notes are on the crystal's structure and ground state.", "The crystal's relaxation began in space group I4_1/amd with 14 atoms in the primitive cell, and didn't keep that symmetry.", "The crystal lies 97 meV per atom above another structure of this formula, one from OQMD in space group P4_122."], "on_the_method": {"known_error": "None applies, since it gives no value."}}, "run_times": {"this_property": ["The learned potential PET-OMat, first guess at the structure, which DFT may not use (28 atoms): 14 s on 4 vCPUs (AMD EPYC).", "The learned potential PET-OMat, screening and relaxations of candidate slabs, 4 runs: from 2.3 min (at most 96 atoms, 1 face) to 15 min (at most 200 atoms, 6 faces) on 16 vCPUs (AMD EPYC), summing to 28 min.", "r²SCAN+U relaxation in a fixed cell, 7 runs (spin-polarised): from 73 s (28 atoms, 54 k-points, 6 steps) to 22 min (84 atoms, 6 k-points, cell with vacuum, 21 steps) on 16 vCPUs, summing to 70 min.", "r²SCAN+U single point, 6 runs (spin-polarised): from 10 s (28 atoms, 54 k-points) to 4.6 min (84 atoms, 15 k-points, cell with vacuum) on 16 vCPUs, summing to 12 min.", "r²SCAN+U single point, 2 runs (28 atoms, spin-polarised): 28 s (40 k-points) and 34 s (48 k-points) on 4 vCPUs (AMD EPYC).", "r²SCAN+U single point with band energies (28 atoms, 24 k-points, bands at 1 k-point, spin-polarised): 20 s on 4 vCPUs (AMD EPYC).", "HSE06 single point (28 atoms, 24 k-points, spin-polarised): 84 s on 16 vCPUs (Intel Xeon).", "Together these used 30 vCPU-hours.", "These runs were for 4 cuts of its faces together."]}}